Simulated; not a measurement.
{"formula": "Na6Cd7S10", "space_group": "Cm", "property": "orbital make-up of the electronic states", "method": {"name": "r²SCAN, with Löwdin's projections of the states", "program": "our DFT code", "known_error": "In our tests on 61 crystals, our DFT code and VASP agreed within 0.05 eV on a centre and 1 point on a share nine times in ten, but another choice of orbitals often changes a share by 10 to 60% of itself, and typically moves a centre by 0.1 eV, or by 0.3 for an early metal's d and 0.7 for a metal's p."}, "notes": ["Our DFT code projects the states on free atoms' orbitals, made orthogonal by Löwdin's method, and our own script averages over energy, so counts and shares are approximate.", "A shell's centre is the mean energy of the middle 80% of its filled states, over all its element's atoms, and its marks are the means around their 10% and 90% points. Its count includes its share of the bonds, so a formally empty shell has one too.", "In our tests against measurement (in arXiv:1505.05245 and arXiv:2007.11150), r²SCAN put the d states of Zn and Cd 1.6 to 3.2 eV too high.", "Energies are from the valence-band top, and states are counted down to −17 eV. A shell may have gaps between its marks, so its centre is a mean and needn't be a level. Weight in a distant band can pull a mark far out, and the centre too.", "The shares of the highest filled and the lowest empty state are means over any states that are degenerate with them. Those within 0.3 eV can differ, since a flatter band nearby can outweigh that state.", "The remaining notes are on the crystal's structure and ground state.", "The gap in r²SCAN is typically 20 to 30% too narrow, by our tests."], "caution": "Some of these results are doubtful; see the notes after them.", "values": {"filled_shells": {"Cd 4d": {"electrons_per_atom": 10.0, "centre_eV": -7.92, "lower_mark_eV": -8.2, "upper_mark_eV": -7.5}, "S 3p": {"electrons_per_atom": 5.3, "centre_eV": -1.97, "lower_mark_eV": -4.2, "upper_mark_eV": -0.8}}, "shares_within_0.3_eV_of_the_valence_band_top_percent": {"S 3p": 96, "Cd 4d": 2, "the rest": 2}, "shares_within_0.3_eV_of_the_conduction_band_bottom_percent": {"S 3p": 13, "the rest": 87}, "shares_of_the_highest_filled_state_percent": {"S 3p": 97, "Cd 4d": 2, "the rest": 1}, "shares_of_the_lowest_empty_state_percent": {"S 3p": 7, "the rest": 93}}, "structure": {"cell": {"a": 26.486, "b": 4.162, "c": 10.384, "beta": 108.07}, "sites": [["Na", "2a", 0, 0, 0], ["Na", "2a", 0.0134, 0, 0.3656], ["Na", "2a", 0.1102, 0, 0.9394], ["Na", "2a", 0.2951, 0, 0.5572], ["Na", "2a", 0.7026, 0, 0.7659], ["Na", "2a", 0.8827, 0, 0.4307], ["Cd", "2a", 0.1566, 0, 0.4786], ["Cd", "2a", 0.2519, 0, 0.0817], ["Cd", "2a", 0.3951, 0, 0.2142], ["Cd", "2a", 0.4396, 0, 0.7005], ["Cd", "2a", 0.5568, 0, 0.6576], ["Cd", "2a", 0.6526, 0, 0.2285], ["Cd", "2a", 0.8435, 0, 0.8941], ["S", "2a", 0.0944, 0, 0.231], ["S", "2a", 0.1139, 0, 0.6625], ["S", "2a", 0.2842, 0, 0.8669], ["S", "2a", 0.3195, 0, 0.3063], ["S", "2a", 0.4669, 0, 0.4725], ["S", "2a", 0.5307, 0, 0.8727], ["S", "2a", 0.6893, 0, 0.0324], ["S", "2a", 0.7136, 0, 0.4851], ["S", "2a", 0.8815, 0, 0.6944], ["S", "2a", 0.9214, 0, 0.1142]], "relaxed_in": "r²SCAN", "starting_structure": "a calculated one from the Alexandria database"}, "ground_state": {"method": "r²SCAN", "program": "our DFT code", "energy_above_hull_meV_per_atom": 14, "magnetic_order": "none"}, "notes_on_the_results": {"notes": ["The rest of the states lies in shells that aren't named, such as most elements' outer s, or in no orbital, as between the atoms. At the conduction-band bottom it is so large that the named shells are a poor description. Most metals' empty p shells aren't projected on, so their neighbours' counts and shares take in part of that weight."]}, "run_times": {"this_property": ["Our DFT code, r²SCAN single point with density of states (23 atoms, 108 k-points, 1,176-point k-mesh for the density of states): 9.5 min on 16 vCPUs (Intel Xeon)."]}}